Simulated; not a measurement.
{"formula": "SmOF", "space_group": "R-3m", "property": "Seebeck coefficient against doping and temperature", "of": {"carriers": "electrons"}, "method": {"name": "Boltzmann equation at a constant relaxation time, on r²SCAN's bands with spin–orbit coupling", "program": "VASP 6.6.1 and BoltzTraP2 26.3.1", "known_error": "In our only tests with gaps over 1 eV in r²SCAN, on three oxides and TiCoSb, whose gaps reach 2.2 eV, it fell short of all 14 measured coefficients, typically by a third."}, "notes": ["The bands are VASP's, with its own PAW files, since our DFT code can't give spin–orbit coupling with the PAW files that we made to hold 4f in the core. So their gap without the coupling can differ from the ground state's.", "BoltzTraP2 interpolated the bands from 110 k-points that symmetry leaves distinct, and misses further points near the edges by about 1 meV.", "Each mass is that of one parabolic band with as many electrons and the same conductivity or Seebeck coefficient.", "While one sign of carrier conducts, the coefficient depends on how the relaxation time changes with energy, and not on its length. The second set of values has scattering in proportion to the density of states, which in doped crystals missed measurements by more, nearly always falling short, and sometimes had the wrong sign.", "The highest power factor is sought among the dopings of 10¹⁷ to 10²¹ per cm³ that give the coefficient the carriers' own sign, and leave the Fermi level within 0.5 eV of the gap.", "Doping only moves the Fermi level in the static crystal's bands, which is crude at 10²¹ per cm³. Phonon drag and polarons are left out, and whether the crystal can be so doped or so heated isn't calculated.", "The remaining notes are on the crystal's structure and ground state.", "Sm is calculated as trivalent, with its 4f electrons held in the core, so their moment and levels are left out. Its PAW file is pslibrary's, regenerated with an added f projector that was set by agreement with VASP.", "Sm's empty 4f level may really lie below the conduction band, and narrow the gap.", "The gap in r²SCAN is usually too narrow, unless a real 4f level lies inside it."], "caution": "Some of these results are doubtful; see the notes after them.", "structure": {"cell": {"a": 3.898, "c": 19.401}, "sites": [["Sm", "6c", 0, 0, 0.2419], ["O", "6c", 0, 0, 0.1215], ["F", "6c", 0, 0, 0.3697]], "relaxed_in": "r²SCAN", "starting_structure": "a calculated one from the Materials Project"}, "values": {"net_doping_per_cm3": [1e+18, 1e+19, 1e+20, 1e+21], "seebeck_coefficient_microvolt_per_K": {"300 K": [-652, -454, -256, -72], "600 K": [-712, -513, -315, -121], "900 K": [-745, -547, -348, -151]}, "seebeck_coefficient_with_scattering_by_density_of_states_microvolt_per_K": {"300 K": [-646, -448, -250, -66], "600 K": [-702, -504, -306, -109], "900 K": [-731, -533, -334, -135]}, "seebeck_coefficient_by_axis_microvolt_per_K": {"a": {"300 K": [-652, -454, -256, -72], "600 K": [-711, -513, -315, -120], "900 K": [-745, -546, -348, -151]}, "c": {"300 K": [-667, -469, -272, -95], "600 K": [-752, -554, -357, -172], "900 K": [-821, -623, -426, -239]}}, "conductivity_over_relaxation_time_1e18_per_ohm_m_s": {"300 K": [0.023, 0.23, 2.3, 22], "600 K": [0.022, 0.22, 2.2, 21], "900 K": [0.02, 0.2, 2.0, 19]}, "conductivity_over_relaxation_time_by_axis_1e18_per_ohm_m_s": {"a": {"300 K": [0.034, 0.34, 3.4, 32], "600 K": [0.033, 0.33, 3.2, 31], "900 K": [0.031, 0.31, 3.0, 29]}, "c": {"300 K": [0.00017, 0.0017, 0.017, 0.2], "600 K": [0.0002, 0.002, 0.02, 0.23], "900 K": [0.00025, 0.0025, 0.025, 0.29]}}, "fermi_level_above_the_conduction_band_bottom_eV": {"300 K": [-0.14, -0.08, -0.02, 0.09], "600 K": [-0.33, -0.21, -0.08, 0.08], "900 K": [-0.52, -0.34, -0.16, 0.06]}, "conductivity_mass_in_electron_masses": {"300 K": [1.2, 1.2, 1.2, 1.3], "600 K": [1.3, 1.3, 1.3, 1.4], "900 K": [1.4, 1.4, 1.4, 1.5]}, "seebeck_mass_in_electron_masses": {"300 K": [3.4, 3.4, 3.3, 2.5], "600 K": [2.7, 2.7, 2.7, 2.3], "900 K": [2.3, 2.3, 2.3, 2.1]}, "highest_power_factor_over_relaxation_time_1e10_W_per_m_K2_s": {"300 K": 18, "600 K": 33, "900 K": 45}, "doping_at_that_power_factor_per_cm3": {"300 K": 3e+20, "600 K": 5e+20, "900 K": 7e+20}, "seebeck_coefficient_at_that_power_factor_microvolt_per_K": {"300 K": -168, "600 K": -174, "900 K": -177}, "gap_of_these_bands_eV": 5.1}, "ground_state": {"method": "r²SCAN", "program": "our DFT code", "energy_above_hull_meV_per_atom": 0, "magnetic_order_without_4f_moments": "none"}, "notes_on_the_results": {"notes": ["The bands have a gap of 5.10 eV, against a gap of 5.12 eV without spin–orbit coupling. The 4f electrons of Sm are held in the core. That leaves out their moments, which would scatter the carriers, and their levels, which may lie in the gap and trap them.", "Within 0.3 eV of their bottom, the conduction bands have minima at a point near k = (0.33, 0.34, 0.1) (2 valleys). Here k is in the reciprocal axes of the conventional cell. Valleys with a barrier of under 15 meV between them count as one.", "The values without an axis are for grains of all orientations side by side. It can conduct under 5% as well along c as it does at best, so the coefficient there is of little use."]}, "run_times": {"this_property": ["VASP, r²SCAN single point, 2 runs (6 atoms): 18 s (64 k-points, light settings) and 66 s (256 k-points) on 4 vCPUs (AMD EPYC).", "VASP, r²SCAN single point with band energies (6 atoms, 108 k-points, bands at 107 k-points): 92 s on 4 vCPUs (AMD EPYC).", "VASP, r²SCAN+SOC single point with band energies, 2 runs (6 atoms, 108 k-points): 2.8 min (bands at 58 k-points) and 3.5 min (bands at 76 k-points) on 16 vCPUs.", "BoltzTraP2, band interpolation and Boltzmann transport (6 atoms, 4 bands, 110 irreducible k-points): 6 s on 4 vCPUs (AMD EPYC).", "BoltzTraP2, band interpolation and search for valleys (6 atoms, 4 bands, 110 irreducible k-points): 3 s on 4 vCPUs (AMD EPYC).", "Together these used 1.9 vCPU-hours."]}}